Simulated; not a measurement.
{"film": "amorphous In–Ga–Zn oxide (In:Ga:Zn = 3:2:1)", "defect": "one added H", "method": "Plane-wave PAW DFT in VASP 6.6.1, with the potentials In_d, Ga_d_GW, Zn, O and H, at 450 eV, in a periodic amorphous cell of about 72 metal atoms, made self-consistent at the one k-point (¼, ¼, ¼). Each run begins with a rough one in PBEsol, which in a charged cell gives a BRMIX warning, as it starts from neutral atoms. Every run is a single point at a structure that r²SCAN relaxed in our DFT code, in a cell that a learned potential had quenched. A defect's structure is a minimum from a search about one site. It needn't be the lowest there, nor its charge the stable one. The cell has one defect for about 100 O, and a uniform background cancels any charge. Its O are matched to the perfect film's by the least movement, which also names any vacant site, and a distance from the defect is from the nearest of that site and its H. r²SCAN and LAK are meta-GGAs, and HSE06 is a screened hybrid. A shift is a core electron's binding energy, as XPS sees it, less its element's mean in the perfect cell. An initial-state shift has no hole, and is that of the depth of r²SCAN's 1s level, for the metals too. A shift with the hole comes from the cost in total energy of taking an electron from one atom's O 1s, In 3d, Ga 2p or Zn 2p shell and out of the cell, while the valence electrons relax, without spin, and the atoms and the other core electrons are held. That cost less the 1s level's depth is set against its mean over eight O, or two atoms of that metal, drawn at random from the perfect cell, and the difference is added to the initial-state shift. A defect's cell is aligned with the perfect one on the levels of the half of the atoms that lie furthest from the defect. The atoms described are any hydroxyl's O, the nearest metal to any H on metal and, where electrons are trapped, the nearby metal or pair of metals whose spheres gain most s electrons in r²SCAN. Beside an H, those must also match the metals that hold the electrons in our DFT code. If that leaves no O or no metal, the most changed one is added, which is that within 4 Å whose 1s level the defect moves most, up or down. In, Ga and Zn count as bonded to O within 2.65, 2.35 and 2.5 Å, and to H within 2.45, 2.2 and 2.25, and H to O within 1.3.", "film's_making": "The film is modelled by 8 cubic, periodic and stoichiometric cells of 174 atoms, with no surface and no hydrogen of their own. A learned potential cooled each from a melt, at 10 K/ps from 1,900 to 700 K, at no pressure. r²SCAN relaxed the cells to zero pressure, though a cube keeps a shear stress of about 1 GPa, and aged them: it put a vacancy (neutral, and +2) or a proton at each O, or a hydride beside each metal atom, relaxed, undid that and relaxed again, and kept any form that was over 0.04 eV lower with no O–O or metal–metal bond. A wider search can still find lower ones. A sputtered or ALD film isn't made so, and its structure may differ.", "known_errors": "An initial-state shift can have the wrong sign beside a defect: in our first 450 or so defects, r²SCAN's hole added 0.4 to 1.0 eV at a hydroxyl, and took 0.3 to 1.0 eV from a metal with trapped electrons, 0.2 ± 0.1 from a hydride's metal and 0.1 ± 0.2 from an O beside a vacancy. Beside a charged defect that was alone, with no free carriers, the shifts would be roughly 0.2 eV higher for each positive charge and lower for each negative one, which can be 100% of them, and that isn't added. The few drawn atoms leave the zero of the shifts with a hole unsure by about 0.04 eV, or 8% of a shift of 0.5 eV. In five defects' cells, a cutoff of 600 eV or four k-points moved r²SCAN's shifts by at most 0.01 eV, or 2% of their mean size. Between gases, such shifts were within about 5% of those of PySCF with all electrons, though each metal had only two or three gases. No larger cell was tried, and no second code has repeated a film.", "lab_check": "Against hydroxyls' measured O 1s shifts in eight crystalline hydroxides and oxyhydroxides, r²SCAN's were 14% (0.16 eV) off on average, mostly too small, which passes our bar of 25%. LAK's and HSE06's were 12% off. In amorphous InGaZnO₄, ZnGa₂O₄ and ZnAl₂O₄, seven separations of O 1s from a metal's line, less the same in that metal's own oxide, were 92% (0.23 eV) off in r²SCAN, which misses that bar, though the sources themselves scatter by 0.1 to 0.3 eV. The shifts of metal–metal bonds in GaSe and InSe had the right sign and were 33% too small, but are too few for a test. No shift at a vacancy or a hydride was checked.", "series": "XPS shifts: added H atoms in amorphous In–Ga–Zn oxide (In:Ga:Zn = 3:2:1)", "cell": {"name": "cell 8, site 107", "atoms_with_no_defect": "In36 Ga24 Zn12 O102", "side_Å": 13.08, "film's_density_g/cm³": 6.15}, "charge": "−1", "hydrogen_is": "H on metal", "atoms_within_4_Å_of_the_defect_or_described_below,_by_their_numbers_in_this_cell,_xyz_in_Å": "H 174: 0.00 0.00 0.00; Zn 64: 0.99 1.27 -0.55; Zn 65: -0.88 -0.83 1.36; O 154: 0.57 -2.21 1.16; O 131: 0.01 1.18 -2.35; O 149: 0.01 2.69 0.56; O 117: -2.49 0.87 1.02; O 105: -0.17 0.42 2.82; O 107: -2.30 -1.80 0.09; O 73: 2.81 0.99 0.23; Ga 58: 0.17 2.11 2.28; Zn 70: -1.85 2.51 -0.12; Ga 57: 1.24 -2.87 -0.41; O 87: 0.12 -2.55 -1.97; In 33: 0.22 -0.73 -3.16; In 17: -3.23 -0.12 -0.75; O 89: -2.13 -0.96 -2.49; Ga 54: -1.80 -2.68 -1.47; O 125: 1.81 2.96 -1.46; Ga 48: 3.72 -0.64 0.12; Ga 38: 1.83 -2.20 2.51; O 137: 2.99 -2.29 -0.63; O 94: 3.14 -1.07 1.98; O 104: 2.16 -0.05 -3.21; O 145: -3.05 1.77 -1.62; O 141: -1.95 -1.97 2.79", "about_this_form": ["This form came from a search for H on metal, which usually isn't the lowest at this charge: in r²SCAN a hydroxyl beside a metal–metal bond is often lower."], "atoms": [{"line": "O 1s of atom 125", "is": "the most changed O within 4 Å", "neighbours_(and_how_many_O_each_metal_has)": "Zn at 2.09 Å (4 O), In at 2.10 Å (7 O), In at 2.13 Å (5 O), In at 2.14 Å (6 O)", "from_the_defect_Å": 3.76, "in_the_perfect_film": "Zn at 1.97 Å (4 O), In at 2.08 Å (6 O), In at 2.15 Å (6 O), In at 2.17 Å (6 O)", "moved_from_there_Å": 0.16, "initial-state_shift_in_r²SCAN_eV": -0.61, "of_which_the_change_from_the_perfect_film_eV": -0.41, "shift_with_the_hole_eV": {"r²SCAN": -0.78, "LAK": -0.84, "HSE06": -0.8}}, {"line": "Zn 2p of atom 64", "is": "the nearest metal to an H on metal", "neighbours": "O at 2.00, 2.05, 2.06 and 2.09 Å; H at 1.70 Å; nearest metal Ga at 3.07 Å", "from_the_defect_Å": 1.7, "in_the_perfect_film": "O at 1.90, 1.93, 1.97 and 2.03 Å; nearest metal In at 3.08 Å", "moved_from_there_Å": 0.28, "initial-state_shift_in_r²SCAN_eV": -0.02, "of_which_the_change_from_the_perfect_film_eV": -0.1, "shift_with_the_hole_eV": {"r²SCAN": -0.39, "LAK": -0.42, "HSE06": -0.42}}], "other_atoms_within_4_Å": {"columns": "the atom (and its neighbours), its distance from the defect in Å, its initial-state shift in r²SCAN, and the change in that from the perfect film, in eV", "rows": ["Zn 65 (5 O and 1 H, was 5 O) 1.82 -0.25 -0.16", "O 154 (Ga2Zn) 2.56 -0.27 -0.36", "O 131 (In3Zn, was In2Zn) 2.63 -0.34 -0.26", "O 149 (InGaZn2) 2.75 0.09 -0.11", "O 117 (InGaZn2) 2.83 0.32 -0.23", "O 105 (Ga2Zn) 2.86 0.14 -0.16", "O 107 (InGaZn2) 2.92 0.11 -0.12", "O 73 (Ga2Zn) 2.99 -0.29 -0.36", "Ga 58 (4 O) 3.12 -0.04 -0.01", "Zn 70 (5 O) 3.12 -0.20 0.02", "Ga 57 (4 O) 3.15 0.37 -0.08", "O 87 (In2Ga2) 3.22 1.29 -0.07", "In 33 (5 O) 3.25 0.26 -0.09", "In 17 (5 O) 3.32 0.25 -0.03", "O 89 (In2Ga2) 3.41 0.30 0.06", "Ga 54 (5 O) 3.55 0.44 -0.02", "Ga 48 (5 O) 3.77 -0.12 -0.11", "Ga 38 (4 O) 3.81 -0.42 -0.18", "O 137 (Ga2Zn) 3.82 0.25 -0.07", "O 94 (Ga2Zn) 3.86 -0.59 -0.06", "O 104 (In3) 3.87 -0.46 -0.37", "O 145 (In2GaZn) 3.88 0.60 0.06", "O 141 (GaZn3) 3.93 -0.14 -0.13"]}, "initial-state_shifts_in_r²SCAN_of_the_cell's_102_O": {"mean_change_from_the_perfect_film_of_the_15_within_4_Å_eV": -0.17, "greatest_eV": {"here": 1.29, "at_the_same_sites_in_the_perfect_film": 1.36}, "number_over_+0.8_eV": {"here": 2, "at_the_same_sites_in_the_perfect_film": 2}}, "rough_addition_to_the_shifts_beside_the_defect_if_it_were_alone,_with_no_background_or_free_carriers,_as_a_point_charge_in_the_film's_calculated_static_permittivity_eV": -0.18, "mean_seconds_for_one_hole_on_16_vCPUs,_with_the_last_two_starting_from_r²SCAN's_orbitals": {"the start in PBEsol": 282, "r²SCAN": 470, "LAK": 611, "HSE06": 3148}, "run_times": ["r²SCAN ground state, with core levels and field gradients, in VASP, 2 runs (174 to 175 atoms): 703 to 912 s each on 16 vCPUs (AMD EPYC, Intel Xeon).", "single points with a core hole in r²SCAN, then LAK, then HSE06, in VASP, 2 runs (175 atoms): 3,892 to 5,132 s each on 16 vCPUs (AMD EPYC, Intel Xeon).", "LAK ground state, with core levels and field gradients, in VASP (175 atoms): 744 s on 16 vCPUs (AMD EPYC).", "HSE06 ground state, with core levels and field gradients, in VASP (175 atoms): 3,488 s on 16 vCPUs (AMD EPYC)."]}